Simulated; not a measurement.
{"formula": "Tl(IO3)3", "space_group": "R-3", "property": "lattice thermal conductivity", "of": {"temperature_K": 600}, "method": {"name": "the phonons' Boltzmann equation with three-phonon, four-phonon and isotope scattering, and wave-like tunnelling between branches, on forces from r²SCAN+rVV10", "program": "The DFT code, phono3py 4.13 and FourPhonon 1.3, with our own scripts for the force constants", "known_error": "In our tests near 300 K, some in PBEsol, crystals that were too anharmonic for this method or had imaginary modes came out at 0.3 to 4 times the measured value."}, "notes": ["The crystal is taken as perfectly ordered, and any mixing of its elements on one kind of site, as in a solid solution, would usually lower the conductivity, and greatly if their masses differ widely.", "An element's sites are numbered in the order in which the structure lists them.", "Wavevectors q are in the reciprocal axes of the conventional cell.", "The vibrations are calculated without spin–orbit coupling, which can shift them with such heavy atoms.", "The remaining notes are on the crystal's structure and ground state.", "The gap in r²SCAN+rVV10 is typically 20 to 30% too narrow, by our tests."], "caution": "Some of these results are doubtful; see the notes after them.", "structure": {"cell": {"a": 9.829, "c": 14.155}, "sites": [["Tl", "6c", 0, 0, 0.1751], ["I", "18f", 0.0033, 0.2958, 0.5837], ["O", "18f", 0.0379, 0.1914, 0.2779], ["O", "18f", 0.0357, 0.7546, 0.5407], ["O", "18f", 0.0522, 0.2101, 0.9113]], "relaxed_in": "r²SCAN+rVV10", "starting_structure": "a calculated one from the Materials Project"}, "values": {"conductivity_W_per_m_K": null}, "ground_state": {"method": "r²SCAN+rVV10", "program": "dft", "energy_above_hull_meV_per_atom": 0, "magnetic_order": "none"}, "notes_on_the_results": {"notes": ["The conductivity isn't settled, since at 600 K the calculated widths of its phonons are on average 17.6% of their frequencies, counting none as over 100%, and we trust this perturbation theory only up to 8%. Without four-phonon scattering, whose calculated rates are unsure once they are so high, the mean width would be 8.6%. The fitted force constants give no imaginary phonon.", "Much of the heat would pass by tunnelling between modes, which this method overestimates in a crystal of weakly bound layers, chains or molecules. The solution itself came to 0.79 W/(m K), as a mean over directions. That and the figures below may be far off, and count as no values. In our tests, crystals that were too anharmonic mostly came out at 0.4 to 0.9 times their measured conductivities, but CuI at 4 times. The force constants were fitted to the forces in 54 randomly displaced supercells, with Born charges found by perturbation theory with r²SCAN.", "By direction, the solution came to 0.85 W/(m K) in the plane of a and b, and 0.65 along c. The lowest isn't settled, since much of it is tunnelling between modes, which this method overestimates across weakly bound layers or chains.", "The heat capacity is 2.53 MJ/(m³ K). In displacements as large as classical thermal motion's, the cubic forces are 23% of the harmonic ones. The strongest bonds set that figure, which says little of a loosely held atom. Over all the modes, most of which carry little heat, the phonons' widths are on average 17.6% of their frequencies, and would be 8.6% without four-phonon scattering. Four-phonon collisions make 41% of the scattering of those that carry the heat.", "Half of the heat is carried by phonons below 34 cm⁻¹, and nine tenths below 210, in a spectrum that reaches 824 and whose widest gap runs from 423 to 659. Half is carried by free paths of over 1.5 nm, in modes that hold 0.84% of the heat capacity. Half is carried by phonons that are faster than 1.6 km/s, and half by those that live longer than 1.00 ps. These medians follow whichever modes still carry the heat, so more scattering can raise them.", "By frequency, in steps of 50 cm⁻¹ from zero, the shares of the heat are 66, 15, 7, 2, 1, 1, 2 and 2%, with 5% above 400. By branch, counted from the lowest at each wavevector, the first 6 carry 13, 29, 19, 3, 4 and 3%, and the other 72 together 28%.", "These are the 8 modes with the largest shares of the heat on this mesh of 225 wavevectors, each with its number of equivalent wavevectors, its frequency, speed and lifetime, and their joint share: branch 2 at q = (1/5, 0, 0), ×6, 17 cm⁻¹, 2.3 km/s, 4.4 ps, 6.7%; branch 3 at q = (1/5, 0, 0), ×6, 26 cm⁻¹, 3.1 km/s, 2.0 ps, 5.9%; branch 3 at q = (0, 0, 1/3), ×2, 21 cm⁻¹, 2.4 km/s, 7.1 ps, 4.6%; branch 1 at q = (1/5, 0, 0), ×6, 9 cm⁻¹, 1.3 km/s, 7.4 ps, 3.5%; branch 3 at q = (0, 1/5, 1/3), ×6, 35 cm⁻¹, 3.0 km/s, 1.3 ps, 3.1%; branch 2 at q = (1/5, 0, 1/3), ×6, 20 cm⁻¹, 2.6 km/s, 1.7 ps, 3.1%; branch 1 at q = (0, 1/5, 1/3), ×6, 14 cm⁻¹, 1.7 km/s, 3.3 ps, 2.5%; branch 2 at q = (1/5, 1/5, 0), ×6, 26 cm⁻¹, 2.5 km/s, 1.7 ps, 2.5%. The modes nearest Γ also stand for the longer waves that the mesh misses, so their shares, and those of the lowest frequencies, depend on the mesh. The four-phonon rates are sampled at random, so the lifetime and share of a mode that is scattered mostly that way can be far off.", "It would be 20% higher without four-phonon scattering, the same with one isotope of each element, and the same by relaxation times. Tunnelling between modes gives 79% of it, or 0.62 W/(m K), which is left out of the shares of the heat above. Our own correction for the longest sound waves, which phono3py's mesh samples poorly, gives 3% of the conductivity. In grains of 100 nm, whose walls scatter every phonon, it is 0.78 W/(m K), or 99% as much. That includes 0.62 W/(m K) of tunnelling, which was calculated again with the walls' scattering added to the modes' widths. Of the heat in those grains, tunnelling aside, half is carried below 35 cm⁻¹ and nine tenths below 222, and the lowest three branches carry 60%. Tunnelling isn't calculated again for the mean values without four-phonon scattering and with one isotope of each element, but is held at 0.62 W/(m K).", "By the fitted force constants, the lowest optical mode at Γ is 56 cm⁻¹, with 64% of its kinetic energy on I, 23% on O (18% on O2) and 14% on Tl; and the lowest mode of the waves that double the cell, at q = (0, 1/2, 1), is 20 cm⁻¹, with 68% of its kinetic energy on I and 26% on O (22% on O2). Under 40 cm⁻¹ the fit can be off by tens of cm⁻¹, and can hide a weak instability. A mode can be low because its atoms are heavy, so these shares needn't show which atom is held most loosely.", "At 600 K its phonons are strongly damped. Heat then also shifts their frequencies, which is left out, and can change the value by a third or more.", "In its harmonic spectrum, by frozen waves, a mode at Γ or on the zone's boundary is too soft, beside the calculation's noise, to be sure of its frequency or that it's real."]}, "run_times": {"this_property": ["Drawing of randomly displaced supercells: 2 s on 4 vCPUs (AMD EPYC).", "r²SCAN+rVV10 single point, 58 runs: from 10 s (78 atoms, 4 k-points) to 28 s (130 atoms, 4 k-points) on 16 vCPUs (AMD EPYC), summing to 17 min.", "r²SCAN DFPT permittivity and Born charges with their ground state (26 atoms, 50 k-points, further k-points of its own for the field's response): 20 s on 16 vCPUs (AMD EPYC).", "phono3py and FourPhonon, phonon Boltzmann transport with three-phonon scattering and randomly sampled four-phonon processes, after a fit of force constants to given forces (26 atoms, 225 three-phonon q-points): 4.7 min on 16 vCPUs (AMD EPYC).", "Together these used 5.9 vCPU-hours."]}}